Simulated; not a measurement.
{"formula": "SrZnCr(PO4)2", "space_group": "P-1", "property": "magnetic ground state among collinear orders", "method": {"name": "r²SCAN+U (U = 1 eV on Cr)", "program": "dft", "known_error": "On oxides and halides with a U in our tests, it told rightly whether a magnet has a net moment or is an antiferromagnet in 158 of 184, missed measured ordered moments by 0.3 μB on average, and gave an order to 10 of 11 that really have none. Its competing phases and elements may have used one too. Put on one zero, their energies agreed within 0.13 meV per atom in nine of ten, but about one magnetic run in fifty ended in another state."}, "notes": ["The moments are spins alone, and a site's is that within a sphere whose radius is about 0.4 of its atom's shortest bond.", "In our tests on oxides, the gap in r²SCAN with a U missed measured ones by 0.5 eV on average, and was about as often too wide as too narrow."], "caution": "Some of these results are doubtful; see the notes after them.", "values": {"magnetic_order": "antiferromagnetic", "kind_of_order_is_decided_in_this_method": true, "net_moment_μB_per_formula_unit": 0.0, "site_moments_μB": {"Cr": [3.07, -3.07]}, "list_of_orders": [{"order": "the ground state's order (spins opposed in all of the Cr–Cr pairs at 3.04 Å, all at 4.36 Å, all at 4.62 Å and all at 7.94 Å)", "energy_meV_per_magnetic_atom": -35}, {"order": "spins opposed in all of the Cr–Cr pairs at 3.04 Å, all at 4.36 Å, all at 4.62 Å and none at 7.94 Å", "energy_meV_per_magnetic_atom": -35}, {"order": "spins opposed in all of the Cr–Cr pairs at 3.04 Å, none at 4.36 Å, all at 4.62 Å and none at 7.94 Å", "energy_meV_per_magnetic_atom": -34}, {"order": "spins opposed in all of the Cr–Cr pairs at 3.04 Å, none at 4.36 Å, all at 4.62 Å and all at 7.94 Å", "energy_meV_per_magnetic_atom": -34}, {"order": "parallel spins", "energy_meV_per_magnetic_atom": 0}]}, "structure": {"cell": {"a": 5.584, "b": 6.712, "c": 9.273, "alpha": 109.19, "beta": 102.65, "gamma": 98.8}, "sites": [["Sr", "2i", 0.2447, 0.2029, 0.4434], ["Zn", "2i", 0.5043, 0.4006, 0.1383], ["Cr", "2i", 0.1325, 0.8477, 0.0424], ["P", "2i", 0.1104, 0.5809, 0.2667], ["P", "2i", 0.3389, 0.0215, 0.794], ["O", "2i", 0.1195, 0.9254, 0.847], ["O", "2i", 0.1403, 0.415, 0.1096], ["O", "2i", 0.1555, 0.8039, 0.2534], ["O", "2i", 0.1559, 0.4781, 0.7128], ["O", "2i", 0.2444, 0.991, 0.6209], ["O", "2i", 0.3135, 0.5673, 0.4006], ["O", "2i", 0.4468, 0.1024, 0.1798], ["O", "2i", 0.4561, 0.2649, 0.9046]], "relaxed_in": "r²SCAN+U (U = 1 eV on Cr)", "starting_structure": "a calculated one from the Materials Project"}, "ground_state": {"method": "r²SCAN+U", "program": "dft", "energy_above_hull_meV_per_atom": 37}, "notes_on_the_results": {"notes": ["By their coarse meshes of k-points, the list's energies can be several meV off.", "Spins are opposed in all of the Cr–Cr pairs at 2.91 Å. The spins form alternating (0 1 −1) layers, 2.4 to 3.8 Å apart.", "This is the lowest state found from 16 collinear starts. The list's distances and energies, per Cr, are from rougher runs with fewer k-points, on the structure relaxed from parallel spins. With the two compared states relaxed and with the full k-points, this state lies 46 meV per Cr below parallel spins. The list leaves out further states, from −34 up.", "The electrons with a U may settle in several states, and this is the lowest that a search found in this cell."]}}